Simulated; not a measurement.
{"formula": "BaTi3(BO3)4", "space_group": "C2", "property": "phonon spectrum", "method": {"name": "harmonic phonons by finite displacements in r²SCAN+U", "program": "The DFT code for the forces and phonopy 4.13 for the interpolation, with our own scripts for the force constants and sums", "known_error": "In our tests of r²SCAN on magnetic insulators, mostly with a U, the highest optical frequency at Γ, without any longitudinal shift, was typically 1% from the measured one and at worst 35% (17 crystals), and the entropy, which lacks the spins' part, up to 22% too low (4)."}, "notes": ["The force constants are from frozen waves at 6 distinct wavevectors, on a superlattice that is at least 12 Å across.", "The LO–TO splitting is from Born charges and ε∞ found by perturbation theory with PBEsol+U, on the crystal as relaxed in PBEsol+U, with a U of 4 eV on Ti, so the longitudinal modes and the highest frequency are less sure than the rest.", "The optical frequencies at Γ are without the shift of the longitudinal modes.", "The sums over the modes are given whether or not the crystal survives to each temperature, and leave out anharmonicity, thermal expansion and the spins' part.", "An instability between the calculated wavevectors could be missed, as could a weak one to a uniform strain.", "The Debye temperature is that of a Debye spectrum with the same mean frequency, and can lie far from the usual one, which rests on the sound waves.", "The dispersion's lines are in the reciprocal axes of the conventional cell, and run from Γ up to the wave that doubles the primitive cell. A point with * is interpolated, which is least sure for the lowest branches, and can make a real mode imaginary. At ζ = 0 the longitudinal modes have their shift for that direction.", "Wavevectors q are in the reciprocal axes of the conventional cell. After ≡ comes the shortest equivalent one.", "The remaining notes are on the crystal's structure and ground state.", "r²SCAN+U can choose the wrong magnetic order, or give one to a crystal that really has none.", "A U can give moments to a compound with one d electron that really has none, as it does the metal SrVO₃, and VO₂, whose ions really pair.", "With a U, an order of the d orbitals can distort a crystal far more than it really does."], "caution": "Some of these results are doubtful; see the notes after them.", "values": {"has_imaginary_modes": false, "highest_frequency_cm-1": 1442, "optical_frequencies_at_gamma_cm-1": [48, 80, 92, 126, 157, 159, 165, 183, 187, 193, 207, 219, 229, 230, 252, 254, 272, 278, 289, 290, 312, 315, 316, 336, 342, 365, 375, 377, 388, 389, 424, 428, 472, 561, 570, 599, 603, 607, 652, 663, 671, 686, 730, 733, 737, 917, 967, 983, 1012, 1085, 1124, 1124, 1198, 1224, 1314, 1344, 1348], "highest_longitudinal_frequency_at_gamma_cm-1": 1442, "frequencies_at_zone_boundary_cm-1": {"q = (0, 0, 1/2)": [53, 66, 89, 101, 120, 123, 146, 159, 176, 181, 183, 208, 208, 217, 225, 239, 253, 256, 267, 272, 276, 295, 297, 300, 324, 341, 345, 368, 369, 379, 387, 390, 399, 403, 447, 456, 563, 582, 584, 594, 607, 659, 666, 674, 713, 715, 741, 745, 917, 969, 989, 1005, 1112, 1121, 1127, 1198, 1223, 1315, 1371, 1390], "q = (1/2, 1/2, 0)": [54, 76, 87, 94, 126, 130, 144, 155, 174, 186, 191, 201, 213, 220, 231, 240, 244, 247, 259, 261, 275, 294, 303, 313, 323, 329, 334, 345, 363, 377, 395, 401, 409, 424, 459, 468, 565, 577, 589, 600, 611, 655, 665, 671, 714, 718, 742, 744, 922, 967, 982, 1006, 1087, 1121, 1156, 1226, 1245, 1331, 1344, 1366], "q = (1, 0, 0) ≡ (0, 1, 0)": [58, 82, 116, 121, 123, 136, 158, 171, 175, 180, 187, 212, 213, 227, 236, 239, 251, 260, 264, 277, 291, 294, 310, 311, 320, 328, 347, 348, 353, 367, 396, 410, 418, 433, 457, 469, 563, 576, 581, 608, 609, 660, 661, 673, 691, 727, 742, 743, 928, 966, 976, 1004, 1085, 1106, 1175, 1188, 1308, 1310, 1346, 1385], "q = (1/2, 1/2, 1/2)": [72, 83, 115, 119, 137, 145, 151, 162, 183, 192, 200, 212, 218, 228, 235, 238, 251, 255, 269, 274, 292, 301, 307, 316, 328, 330, 346, 360, 370, 376, 385, 397, 400, 415, 438, 475, 573, 579, 588, 595, 603, 653, 667, 671, 689, 728, 738, 747, 922, 969, 983, 1002, 1085, 1119, 1183, 1205, 1228, 1312, 1358, 1430], "q = (1, 0, 1/2)": [85, 94, 97, 124, 135, 138, 163, 168, 185, 189, 204, 208, 221, 231, 242, 254, 264, 269, 272, 287, 293, 300, 300, 315, 337, 340, 352, 360, 360, 380, 392, 400, 419, 425, 470, 477, 565, 578, 578, 602, 602, 654, 657, 668, 704, 707, 732, 755, 927, 967, 979, 1000, 1080, 1103, 1172, 1230, 1265, 1312, 1383, 1389]}, "dispersion_cm-1": {"(ζ, 0, 0)": {"ζ = 0": [0, 0, 0, 53, 81, 92, 127, 157, 159, 165, 187, 192, 196, 208, 219, 229, 235, 254, 260, 278, 278, 290, 294, 313, 316, 324, 336, 342, 373, 375, 388, 389, 415, 424, 472, 494, 561, 570, 599, 603, 607, 652, 663, 671, 715, 730, 736, 769, 917, 967, 983, 1012, 1093, 1124, 1150, 1198, 1224, 1326, 1348, 1358], "ζ = 1/2*": [60, 85, 88, 102, 121, 139, 153, 163, 166, 173, 190, 199, 203, 212, 228, 241, 246, 253, 262, 271, 277, 287, 293, 311, 322, 329, 339, 344, 360, 371, 388, 400, 415, 432, 461, 482, 561, 572, 589, 605, 609, 657, 662, 671, 710, 720, 742, 758, 922, 966, 979, 1006, 1089, 1113, 1162, 1189, 1264, 1329, 1344, 1365], "ζ = 1": [58, 82, 116, 121, 123, 136, 158, 171, 175, 180, 187, 212, 213, 227, 236, 239, 251, 260, 264, 277, 291, 294, 310, 311, 320, 328, 347, 348, 353, 367, 396, 410, 418, 433, 457, 469, 563, 576, 581, 608, 609, 660, 661, 673, 691, 727, 742, 743, 928, 966, 976, 1004, 1085, 1106, 1175, 1188, 1308, 1310, 1346, 1385]}, "(0, ζ, 0)": {"ζ = 0": [0, 0, 0, 48, 80, 97, 126, 157, 160, 165, 183, 187, 193, 207, 219, 229, 230, 252, 255, 272, 278, 289, 290, 312, 315, 329, 336, 345, 365, 375, 377, 388, 412, 428, 470, 540, 561, 572, 599, 603, 608, 652, 663, 671, 686, 730, 733, 737, 917, 967, 983, 1014, 1085, 1124, 1149, 1218, 1297, 1314, 1344, 1393], "ζ = 1/2*": [40, 65, 83, 97, 99, 136, 153, 162, 170, 181, 187, 190, 216, 222, 223, 228, 240, 254, 255, 267, 289, 295, 303, 307, 321, 324, 334, 345, 347, 381, 382, 403, 409, 428, 468, 506, 564, 576, 592, 603, 607, 653, 664, 674, 688, 730, 736, 740, 922, 966, 979, 1009, 1083, 1118, 1167, 1199, 1305, 1311, 1345, 1388], "ζ = 1": [58, 82, 116, 121, 123, 136, 158, 171, 175, 180, 187, 212, 213, 227, 236, 239, 251, 260, 264, 277, 291, 294, 310, 311, 320, 328, 347, 348, 353, 367, 396, 410, 418, 433, 457, 469, 563, 576, 581, 608, 609, 660, 661, 673, 691, 727, 742, 743, 928, 966, 976, 1004, 1085, 1106, 1175, 1188, 1308, 1310, 1346, 1385]}, "(0, 0, ζ)": {"ζ = 0": [0, 0, 0, 50, 80, 92, 126, 157, 159, 169, 187, 191, 200, 209, 221, 229, 230, 254, 266, 272, 278, 290, 299, 312, 316, 316, 342, 347, 375, 376, 378, 389, 406, 424, 472, 495, 563, 570, 599, 603, 607, 652, 664, 671, 706, 730, 736, 746, 917, 969, 983, 1012, 1119, 1124, 1128, 1198, 1224, 1314, 1348, 1396], "ζ = 1/4*": [36, 49, 71, 88, 100, 120, 131, 151, 170, 173, 190, 195, 205, 218, 221, 229, 237, 256, 267, 276, 280, 285, 302, 308, 315, 322, 343, 354, 374, 379, 381, 389, 398, 421, 464, 475, 562, 575, 594, 598, 607, 655, 666, 672, 708, 723, 741, 744, 917, 969, 986, 1008, 1116, 1123, 1127, 1198, 1224, 1314, 1359, 1394], "ζ = 1/2": [53, 66, 89, 101, 120, 123, 146, 159, 176, 181, 183, 208, 208, 217, 225, 239, 253, 256, 267, 272, 276, 295, 297, 300, 324, 341, 345, 368, 369, 379, 387, 390, 399, 403, 447, 456, 563, 582, 584, 594, 607, 659, 666, 674, 713, 715, 741, 745, 917, 969, 989, 1005, 1112, 1121, 1127, 1198, 1223, 1315, 1371, 1390]}}, "density_of_states": {"bin_width_cm-1": 100, "percent_of_modes": [5, 14, 19, 16, 7, 6, 8, 6, 0, 5, 3, 4, 3, 4, 1]}, "mean_frequency_cm-1": 518, "mean_frequency_by_element_cm-1": {"Ba": 116, "Ti": 288, "B": 879, "O": 488}, "debye_temperature_of_the_mean_frequency_K": 993, "widest_gap_cm-1": 138, "branch_groups": [{"branches": 36, "range_cm-1": [0, 540], "kinetic_energy_percent": {"O": 61, "Ti": 24}}, {"branches": 5, "range_cm-1": [555, 612], "kinetic_energy_percent": {"O": 87, "B": 11}}, {"branches": 3, "range_cm-1": [652, 675], "kinetic_energy_percent": {"O": 74, "B": 22}}, {"branches": 4, "range_cm-1": [686, 779], "kinetic_energy_percent": {"B": 65, "O": 34}}, {"branches": 1, "range_cm-1": [917, 928], "kinetic_energy_percent": {"O": 96}}, {"branches": 1, "range_cm-1": [964, 969], "kinetic_energy_percent": {"O": 95}}, {"branches": 1, "range_cm-1": [976, 989], "kinetic_energy_percent": {"O": 94}}, {"branches": 1, "range_cm-1": [1000, 1014], "kinetic_energy_percent": {"O": 95}}, {"branches": 6, "range_cm-1": [1080, 1331], "kinetic_energy_percent": {"B": 73, "O": 26}}, {"branches": 2, "range_cm-1": [1342, 1442], "kinetic_energy_percent": {"B": 70, "O": 30}}], "zero_point_energy_meV_per_atom": 96.3, "vibrational_free_energy_meV_per_atom": {"50 K": 96, "100 K": 95, "200 K": 88, "298 K": 76, "600 K": 6, "1000 K": -137}, "vibrational_entropy_J_per_K_mol_atoms": {"50 K": 0.8, "100 K": 3.4, "200 K": 9.7, "298 K": 15.3, "600 K": 28.4, "1000 K": 39.9}, "isochoric_heat_capacity_J_per_K_mol_atoms": {"50 K": 1.9, "100 K": 6.0, "200 K": 12.2, "298 K": 15.9, "600 K": 21.2, "1000 K": 23.4}, "isochoric_specific_heat_at_298_K_J_per_g_K": 0.616, "mean_on_site_force_constant_N_per_m": {"Ba": 154, "Ti": 294, "B": 587, "O": 317}, "rms_displacement_along_one_axis_at_298_K_Å": {"Ba": 0.086, "Ti": 0.068, "B": 0.074, "O": 0.088}, "rms_displacement_along_one_axis_at_0_K_Å": {"Ba": 0.037, "Ti": 0.04, "B": 0.052, "O": 0.058}, "rms_displacement_by_axis_at_298_K_Å": {"Ba": {"a": 0.087, "b": 0.081, "c": 0.087}, "Ti": {"a": 0.068, "b": 0.065, "c": 0.068}, "B": {"a": 0.077, "b": 0.069, "c": 0.072}, "O": {"a": 0.092, "b": 0.081, "c": 0.085}}}, "structure": {"cell": {"a": 7.783, "b": 9.63, "c": 6.251, "beta": 112.01}, "sites": [["Ba", "2a", 0, 0, 0], ["Ti", "2a", 0, 0.4415, 0], ["Ti", "4c", 0.2253, 0.7708, 0.5589], ["B", "2b", 0, 0.0514, 0.5], ["B", "2b", 0, 0.4935, 0.5], ["B", "4c", 0.2194, 0.7168, 0.0628], ["O", "2b", 0, 0.6349, 0.5], ["O", "2b", 0, 0.9065, 0.5], ["O", "4c", 0.0603, 0.4209, 0.346], ["O", "4c", 0.104, 0.1196, 0.4014], ["O", "4c", 0.1806, 0.5758, 0.0287], ["O", "4c", 0.1835, 0.7886, 0.224], ["O", "4c", 0.1988, 0.2825, 0.0749]], "relaxed_in": "r²SCAN+U (U = 1.4 eV on Ti)", "starting_structure": "a calculated one from the Alexandria database"}, "ground_state": {"method": "r²SCAN+U", "program": "dft", "energy_above_hull_meV_per_atom": 38, "magnetic_order": "antiferromagnetic", "kind_of_order_is_decided_in_this_method": false}, "notes_on_the_results": {"notes": ["The zone's boundary is listed only where a wave doubles the cell. The softest mode there has 74% of its kinetic energy on Ba and 16% on O, and moves the atoms mostly along a. Ba moves furthest.", "The forces are those of its calculated antiferromagnetic order at 0 K.", "Its d or f orbitals are ordered, and how its modes split depends on which of their states the search found.", "The remaining notes are on the crystal's structure and ground state.", "The crystal's relaxation began in space group R32 with 20 atoms in the primitive cell, and didn't keep that symmetry.", "Against the structure on which the magnetic orders were first compared, the lowest one's relaxation strains the crystal by up to 1.3% and shifts atoms by up to 0.09 Å."]}, "run_times": {"this_property": ["r²SCAN+U single point, 282 runs (spin-polarised): from 1.7 min (40 atoms, 144 k-points) to 21 min (80 atoms, 72 k-points) on 16 vCPUs, summing to 36 h.", "PBEsol+U single point, 2 runs (40 atoms, 24 k-points, spin-polarised): 1.7 to 1.9 min each on 4 vCPUs (Intel Xeon).", "PBEsol+U single point (40 atoms, 96 k-points, spin-polarised): 87 s on 16 vCPUs (Intel Xeon).", "PBEsol+U search for the lowest filling of the orbitals (40 atoms, 9 k-points, spin-polarised, light settings): 6.9 min on 4 vCPUs (Intel Xeon).", "PBEsol+U relaxation (40 atoms, 24 k-points, spin-polarised, 10 steps): 58 s on 16 vCPUs (Intel Xeon).", "PBEsol+U single point with band energies, 3 runs (40 atoms, 96 k-points, spin-polarised): from 33 s (bands at 16 k-points) to 53 s (bands at 78 k-points) on 16 vCPUs (AMD EPYC), summing to 2.0 min.", "PBEsol+U DFPT permittivity and Born charges with their ground state (40 atoms, 45 k-points, 96-point k-mesh for the field's response in a reduced basis, spin-polarised): 16 min on 32 vCPUs (Intel Xeon).", "phonopy, phonon spectrum and thermal properties from given force constants (20 atoms): 6 s on 4 vCPUs (AMD EPYC).", "phonopy, phonon density of states from given force constants (20 atoms): 4 s on 4 vCPUs (AMD EPYC).", "phonopy, phonon dispersion from given force constants (20 atoms): 2 s on 4 vCPUs (AMD EPYC).", "Together these used 581 vCPU-hours."]}}